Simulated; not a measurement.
{"formula": "NdN", "space_group": "Fm-3m", "property": "lattice thermal conductivity", "of": {"temperature_K": 300}, "method": {"name": "harmonic phonons by finite displacements in r²SCAN", "program": "Our DFT code for the forces and phonopy 4.13 for the interpolation, with our own scripts for the force constants and sums", "known_error": "In our tests of r²SCAN, 11 of 136 crystals with a measured structure had an imaginary mode, and in 7 crystals whose lowest mode was at 20i to 73i cm⁻¹, VASP's lay within 9 cm⁻¹ of it."}, "notes": ["In our runs in r²SCAN the transverse optical mode of such rare-earth nitrides was soft, and imaginary in LaN, NdN and SmN, whose measured structures are cubic. Other calculations also find cubic LaN unstable at 0 K, but stable at 500 K (Chen et al., arXiv:2104.12879). So the real mode may be much stiffer at room temperature, and any value that rests on it is doubtful.", "Our tests of these vibrations against measurement had no crystal with a partly filled 4f shell in the core.", "The remaining notes are on the crystal's structure and ground state.", "Nd is calculated as trivalent, with its 4f electrons held in the core, so their moment and levels are left out. Its PAW file is pslibrary's, regenerated with an added f projector that was set by agreement with VASP."], "caution": "Some of these results are doubtful; see the notes after them.", "structure": {"cell": {"a": 5.156}, "sites": [["Nd", "4a", 0, 0, 0], ["N", "4b", 0.5, 0.5, 0.5]], "relaxed_in": "r²SCAN", "starting_structure": "a measured one from the Crystallography Open Database"}, "values": {"conductivity_W_per_m_K": null}, "ground_state": {"method": "r²SCAN", "program": "our DFT code", "energy_above_hull_meV_per_atom": 0, "magnetic_order_without_4f_moments": "none"}, "notes_on_the_results": {"notes": ["No conductivity was calculated, since the Boltzmann equation needs every phonon to be real.", "With so small a gap the electrons are smeared by 0.15 eV, as a metal's are, which can put some of them across it.", "There are imaginary modes at 1 of the 8 wavevectors that were calculated. The lowest calculated mode is 122i cm⁻¹ at Γ. It has 91% of its kinetic energy on N. N moves furthest. So the crystal would distort at 0 K, unless zero-point motion prevents it. Heat can make such a structure stable, which harmonic phonons can't show.", "The remaining notes are on the crystal's structure and ground state.", "In r²SCAN, a gap as narrow as this crystal's is often half the real one, or less."]}, "run_times": {"this_property": ["Our DFT code, r²SCAN single point (2 atoms, 20×20×20 k-mesh): 10 s on 4 vCPUs (AMD EPYC).", "Our DFT code, r²SCAN single point, 11 runs: from 18 s (2 atoms, 20×20×20 k-mesh) to 80 s (8 atoms, 2,000 k-points) on 16 vCPUs, summing to 9.4 min.", "phonopy, phonon spectrum and thermal properties from given force constants (2 atoms): 2 s on 4 vCPUs (AMD EPYC).", "phonopy, phonon density of states from given force constants (2 atoms): 2 s on 4 vCPUs (AMD EPYC).", "Together these used 2.5 vCPU-hours."]}}